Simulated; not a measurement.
{"formula": "MgNi6Si6", "space_group": "P6/mmm", "property": "surface energy and work function", "of": {"face": "(0 0 0 1)", "terminations": ["MgSi2, with 3 Ni at 1.90 Å beneath it as cut", "3 Ni, with Si at 0.73 Å beneath it as cut"]}, "method": {"name": "r²SCAN on a slab", "program": "dft", "known_error": "In our r²SCAN tests, work functions were 0.2 eV too low on average and up to 0.7 (37 faces of 16 crystals), and five elements' mean surface energies within 21% of measurement; compounds' are untested."}, "notes": ["The slab has no spin, so any moment that Ni would take up at the face is left out.", "The surface stress is rough: in our test on one face of a metal, it went from 0.8 to 1.9 N/m with the mesh and the thickness.", "The cut breaks 29.4 Mg–Ni (3.08 Å), 29.4 Ni–Si (2.36 Å) and 4.9 Mg–Si (2.63 Å) bonds per nm², for the two new faces together.", "The slab's two sides differ, so its energy and stress are their means, and any pair of numbers is in the order of the terminations.", "The slab is bare and stoichiometric. A learned potential (PET-OMat) chose its cut and starting positions, from which r²SCAN relaxed it, with its middle held. A reconstruction may have been missed, and no other thickness was tried."], "values": {"mean_surface_energy_J_per_m2": 1.76, "work_function_eV": [4.32, 4.77], "mean_tensile_surface_stress_averaged_over_directions_N_per_m": 1.3, "outer_atoms_move_out_from_slab_middle_A": [{"Mg": 0.16, "Si": 0.04}, {"Ni": -0.17}]}, "structure": {"cell": {"a": 4.856, "c": 7.593}, "sites": [["Mg", "1a", 0, 0, 0], ["Ni", "6i", 0.5, 0, 0.2505], ["Si", "2c", "1/3", "2/3", 0], ["Si", "2d", "1/3", "2/3", 0.5], ["Si", "2e", 0, 0, 0.3462]], "relaxed_in": "r²SCAN", "starting_structure": "a calculated one from the Materials Project", "slab": {"atoms": 26, "thickness_A": 15.2, "surface_cell": {"a": 4.86, "b": 4.86, "gamma": 120.0}}}, "ground_state": {"method": "r²SCAN", "program": "dft", "energy_above_hull_meV_per_atom": 65, "magnetic_order": "none"}, "run_times": {"this_property": ["The learned potential PET-OMat, first guess at the structure, which DFT may not use (13 atoms): 7 s on 4 vCPUs (AMD EPYC).", "The learned potential PET-OMat, screening and relaxations of candidate slabs, 4 runs (at most 112 atoms): from 76 s (1 face) to 5.3 min (12 faces) on 16 vCPUs (AMD EPYC), summing to 11 min.", "r²SCAN relaxation in a fixed cell, 4 runs (cell with vacuum): from 19 s (26 atoms, 64 k-points, 5 steps) to 2.1 min (78 atoms, 16 k-points, 5 steps) on 16 vCPUs (AMD EPYC), summing to 4.3 min.", "r²SCAN single point, 8 runs: from 8 s (13 atoms, 1,296 k-points) to 2.0 min (78 atoms, 36 k-points, cell with vacuum) on 16 vCPUs (AMD EPYC), summing to 6.3 min.", "Together these used 5.9 vCPU-hours.", "These runs were for 4 cuts of its faces together."]}}